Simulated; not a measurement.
{"material": "TiSi₂ on AlN(000-1)", "family": "contacts to nitride semiconductors", "design": {"semiconductor": "AlN", "face": "(000-1)", "contact": "TiSi2"}, "name": "TiSi₂ on AlN(000-1)", "semiconductor": "AlN", "semiconductor_face": "(000-1)", "contact": "TiSi2", "contact_structure": "C54", "contact_space_group": "Fddd", "spin": "none, so any magnetic order is left out", "terminating_element": null, "segregated_element": null, "method": "Periodic cells of alternating semiconductor and contact, each with two interfaces and its own orientation of the contact, which takes the strain. The learned potential PET-MAD chose each cell's endings and arrangement. Our DFT code then relaxed all but the semiconductor's middle in r²SCAN (PAW, 480 eV). A barrier joins r²SCAN's Fermi level to the bulk's HSE06 band edges through the electrostatic potential in that middle, with spin–orbit coupling in the valence edge. It is the named face's, and the interface energy is the mean of that face's and the opposite one's. The interface energy is against the bulk semiconductor and the strained contact, whose strain energy is the learned potential's, at the chemical potentials given, which are in the middle of any range that is left free, and against the pure element for any added atoms. That with no reservoir has each cell at the potentials that favour it least, of those that the two crystals allow. A relaxation has settled once its forces are under 0.12 eV/Å and the next step promises under 0.03 eV, or once they are under 0.35 eV/Å and two steps have gained under 0.03 eV.", "check_against_measurements": {"summary": "This method failed its comparison with measurements on such contacts. Against published electron barriers of 13 contacts on GaN and AlN, it was 1.16 eV off (root mean square), though studies of n-type and p-type layers differ by more than that among themselves. Within one study, the difference between two contacts was 1.00 eV off, which is worse than the 0.42 eV of predicting none. AlGaN₂, BN, most compounds and interface energies are unchecked. That comparison came before the search was made to favour stoichiometric faces, and a rerun of most of its cases was still worse than predicting none. The calculated gaps of GaN and AlN are 3.15 and 5.61 eV, against a measured 3.43 (Liu et al., MRS Proceedings) and 6.02 (Physical Review B 82, 075208, 2010). So these values are this method's, and aren't known to be a real contact's.", "properties": {}}, "notes": ["on this polar face the barrier is rough, as the potential's slope in the semiconductor's middle is followed in a straight line to the face", "every interface is clean and at 0 K; the search lets the outer 3 to 4 Å of each crystal mix, which for a reactive metal can take up most or all of the contact, as that may be only 11 Å thick", "the search is short and can miss the lowest arrangement, and the barriers have no image lowering or band bending", "the k-mesh is shifted to leave out the zone's centre, so states at a band's very edge aren't sampled; a negative barrier means that the Fermi level lies in the band, and its size is rough", "VASP supplied the band edges' small steps from the k-mesh to the true extrema, and the spin–orbit shift", "in choosing the cells, any more or less N than a stoichiometric face has was priced at whichever end of the semiconductor's range of chemical potentials favours it least", "the search could add or remove outer atoms, so the element that meets the contact needn't be the one that usually ends this face"], "electron_barrier_eV": 2.08, "hole_barrier_eV": 3.53, "hse06_band_gap_eV": 5.61, "interface_energy_J_per_m2": 2.45, "interface_energy_with_no_reservoir_J_per_m2": 2.74, "values_are": "means over the cells", "cells_without_a_result": 0, "barrier_standard_error_eV": 0.16, "barrier_standard_error_is": "from the 0.27 eV by which such a contact's cells usually scatter", "chemical_potentials_against_the_elements_eV": {"Al": -1.63, "N": -1.63, "Ti": -0.79, "Si": -0.4}, "cells": [{"contact_face": "(001)", "contact_strains_percent": [-0.2, -0.7], "area_angstrom2": 58.5, "formula": "Al63N63Si40Ti21", "electron_barrier_eV": 2.06, "hole_barrier_eV": 3.55, "interface_energy_J_per_m2": 2.42, "rough_electron_barrier_at_the_opposite_face_eV": 2.47, "k_mesh": [4, 4, 1], "largest_force_eV_per_angstrom": 0.037, "relaxation_settled": true, "thickest_mixed_layer_angstrom": 0.0, "contact_atoms": 61, "contact_atoms_over_3.6_angstrom_from_the_semiconductors": 45, "structure_from_the_learned_potential": {"lattice_angstrom": [[6.212, 5.38, 0.0], [-7.765, 2.69, 0.0], [3.492, -0.337, 37.699]], "species": ["Ti", "Si", "Si", "Si", "Ti", "Si", "Si", "Si", "Ti", "Si", "Ti", "Ti", "Ti", "Si", "Si", "Si", "Ti", "Si", "Al", "Al", "Al", "Al", "Al", "Al", "Al", "N", "N", "N", "N", "N", "N", "N", "Al", "Al", "Al", "Al", "Al", "Al", "Al", "N", "N", "N", "N", "N", "N", "N", "Al", "Al", "Al", "Al", "Al", "Al", "Al", "N", "N", "N", "N", "N", "N", "N", "Al", "Al", "Al", "Al", "Al", "Al", "Al", "N", "N", "N", "N", "N", "N", "N", "Al", "Al", "Al", "Al", "Al", "Al", "Al", "N", "N", "N", "N", "N", "N", "N", "Al", "Al", "Al", "Al", "Al", "Al", "Al", "N", "N", "N", "N", "N", "N", "N", "Al", "Al", "Al", "Al", "Al", "Al", "Al", "N", "N", "N", "N", "N", "N", "N", "Al", "Al", "Al", "Al", "Al", "Al", "Al", "N", "N", "N", "N", "N", "N", "N", "Al", "Al", "Al", "Al", "Al", "Al", "Al", "N", "N", "N", "N", "N", "N", "N", "Si", "Si", "Si", "Si", "Ti", "Si", "Ti", "Ti", "Ti", "Ti", "Si", "Si", "Si", "Si", "Si", "Si", "Ti", "Ti", "Ti", "Si", "Si", "Si", "Si", "Si", "Si", "Ti", "Ti", "Ti", "Si", "Si", "Si", "Si", "Si", "Si", "Ti", "Ti", "Ti", "Si", "Si", "Si", "Si", "Si", "Si"], "cartesian_positions_angstrom": [[3.654, 5.315, -14.995], [1.031, 6.26, -14.954], [1.648, 3.543, -14.936], [-3.626, 5.372, -14.926], [-1.026, 4.43, -14.91], [-0.504, 1.705, -14.889], [-1.536, 7.165, -14.896], [-3.0, 2.557, -14.85], [-5.611, 3.566, -14.853], [0.069, 5.37, -12.882], [0.574, 2.786, -12.815], [-2.496, 6.146, -12.805], [-4.328, 1.822, -12.789], [-6.896, 2.734, -12.771], [2.681, 4.531, -12.759], [-2.145, 3.537, -12.691], [-1.643, 0.966, -12.629], [-4.68, 4.491, -12.47], [0.0, 5.375, -10.335], [3.08, 5.359, -10.294], [-1.554, 2.725, -10.259], [-7.73, 2.688, -10.257], [-3.169, 5.319, -10.192], [-4.665, 2.786, -10.186], [1.642, 2.64, -10.19], [-1.554, 0.898, -9.772], [-1.575, 6.253, -9.748], [1.537, 6.311, -9.744], [0.048, 3.575, -9.736], [3.114, 3.607, -9.592], [-3.084, 3.574, -9.569], [-6.233, 3.574, -9.561], [-1.556, 0.897, -7.773], [1.548, 6.288, -7.776], [-1.562, 6.267, -7.769], [0.017, 3.584, -7.767], [3.109, 3.596, -7.698], [-3.098, 3.58, -7.684], [-6.221, 3.583, -7.679], [-0.001, 5.38, -7.217], [3.102, 5.404, -7.192], [-1.527, 2.678, -7.188], [6.188, 5.364, -7.188], [-3.098, 5.382, -7.16], [1.552, 2.697, -7.158], [-4.66, 2.68, -7.157], [-4.659, 2.682, -5.249], [-3.099, 5.382, -5.251], [-1.541, 2.685, -5.264], [0.001, 5.38, -5.277], [-0.01, -0.007, -5.263], [1.551, 2.696, -5.25], [3.105, 5.39, -5.266], [-6.218, 3.584, -4.695], [3.109, 3.592, -4.693], [-3.101, 3.582, -4.695], [-1.546, 6.274, -4.689], [-1.554, 0.896, -4.689], [-0.001, 3.592, -4.69], [1.549, 6.27, -4.689], [-6.212, 3.586, -2.781], [3.106, 3.586, -2.781], [-3.106, 3.586, -2.781], [-1.553, 6.276, -2.781], [-1.553, 0.897, -2.781], [0.0, 3.586, -2.781], [1.553, 6.276, -2.781], [-4.659, 2.69, -2.193], [-3.106, 5.38, -2.193], [-1.553, 2.69, -2.193], [0.0, 5.38, -2.193], [0.0, 0.0, -2.193], [1.553, 2.69, -2.193], [3.106, 5.38, -2.193], [-4.659, 2.69, -0.294], [-3.106, 5.38, -0.294], [-1.553, 2.69, -0.294], [0.0, 5.38, -0.294], [0.0, 0.0, -0.294], [1.553, 2.69, -0.294], [3.106, 5.38, -0.294], [-6.212, 3.586, 0.294], [3.106, 3.586, 0.294], [-3.106, 3.586, 0.294], [-1.553, 6.276, 0.294], [-1.553, 0.897, 0.294], [0.0, 3.586, 0.294], [1.553, 6.276, 0.294], [-6.212, 3.586, 2.193], [3.106, 3.586, 2.193], [-3.106, 3.586, 2.193], [-1.553, 6.276, 2.193], [-1.553, 0.897, 2.193], [0.0, 3.586, 2.193], [1.553, 6.276, 2.193], [-4.659, 2.69, 2.781], [-3.106, 5.38, 2.781], [-1.553, 2.69, 2.781], [0.0, 5.38, 2.781], [0.0, 0.0, 2.781], [1.553, 2.69, 2.781], [3.106, 5.38, 2.781], [-4.658, 2.686, 4.666], [-3.105, 5.381, 4.672], [-1.554, 2.69, 4.669], [0.003, 5.379, 4.672], [-0.001, -0.0, 4.668], [1.553, 2.691, 4.674], [3.107, 5.382, 4.662], [-6.21, 3.58, 5.279], [3.108, 3.597, 5.284], [-3.11, 3.584, 5.281], [-1.55, 6.278, 5.282], [-1.558, 0.895, 5.286], [-0.005, 3.586, 5.286], [1.56, 6.274, 5.291], [-6.211, 3.576, 7.156], [-3.115, 3.579, 7.159], [-1.548, 6.28, 7.162], [3.11, 3.602, 7.164], [-0.005, 3.591, 7.168], [-1.565, 0.897, 7.166], [1.565, 6.272, 7.174], [1.561, 2.684, 7.74], [-3.108, 5.376, 7.758], [-0.014, 0.01, 7.782], [0.011, 5.392, 7.786], [-1.565, 2.683, 7.788], [-4.66, 2.676, 7.807], [3.113, 5.388, 7.866], [1.544, 2.685, 9.589], [-3.094, 5.388, 9.615], [-1.565, 8.058, 9.649], [0.001, 5.385, 9.663], [-1.543, 2.7, 9.659], [-4.662, 2.665, 9.687], [3.119, 5.394, 9.776], [0.016, 3.583, 10.181], [-6.221, 3.566, 10.227], [-1.566, 6.288, 10.225], [3.1, 3.563, 10.249], [-3.119, 3.578, 10.255], [1.557, 6.281, 10.4], [-1.524, 0.923, 10.403], [3.013, 3.098, 12.021], [-3.071, 4.006, 12.02], [-6.336, 3.883, 12.024], [-1.022, 1.308, 12.146], [0.196, 3.596, 12.207], [1.106, 6.02, 12.204], [-1.511, 6.025, 12.233], [-2.077, 3.172, 14.147], [-6.742, 2.336, 14.168], [2.418, 4.174, 14.244], [4.449, 5.808, 14.194], [-4.125, 1.493, 14.206], [-4.676, 3.996, 14.225], [-0.197, 5.057, 14.305], [-2.76, 5.963, 14.37], [0.533, 2.329, 14.383], [0.977, 5.906, 16.384], [-0.624, 1.394, 16.371], [-3.713, 5.0, 16.416], [-1.647, 6.822, 16.388], [-3.197, 2.354, 16.381], [1.443, 3.238, 16.42], [3.558, 4.963, 16.426], [-5.718, 3.188, 16.369], [-1.101, 4.088, 16.369], [3.29, 6.355, 18.528], [1.737, 1.859, 18.52], [-1.375, 5.442, 18.514], [0.652, 7.256, 18.51], [-0.891, 2.777, 18.513], [3.759, 3.667, 18.535], [5.916, 5.442, 18.513], [-3.39, 3.64, 18.524], [1.256, 4.552, 18.536], [-4.482, 2.756, 20.637], [0.193, 3.64, 20.663], [4.843, 4.553, 20.637], [0.649, 0.989, 20.636], [-2.457, 4.56, 20.659], [2.219, 5.466, 20.66], [-1.85, 1.878, 20.656], [2.822, 2.724, 20.673], [-0.285, 6.308, 20.626]]}, "structure_relaxed_in_r2scan": {"lattice_angstrom": [[6.212, 5.38, 0.0], [-7.765, 2.69, 0.0], [3.507, -0.342, 37.746]], "species": ["Ti", "Si", "Si", "Si", "Ti", "Si", "Si", "Si", "Ti", "Si", "Ti", "Ti", "Ti", "Si", "Si", "Si", "Ti", "Si", "Al", "Al", "Al", "Al", "Al", "Al", "Al", "N", "N", "N", "N", "N", "N", "N", "Al", "Al", "Al", "Al", "Al", "Al", "Al", "N", "N", "N", "N", "N", "N", "N", "Al", "Al", "Al", "Al", "Al", "Al", "Al", "N", "N", "N", "N", "N", "N", "N", "Al", "Al", "Al", "Al", "Al", "Al", "Al", "N", "N", "N", "N", "N", "N", "N", "Al", "Al", "Al", "Al", "Al", "Al", "Al", "N", "N", "N", "N", "N", "N", "N", "Al", "Al", "Al", "Al", "Al", "Al", "Al", "N", "N", "N", "N", "N", "N", "N", "Al", "Al", "Al", "Al", "Al", "Al", "Al", "N", "N", "N", "N", "N", "N", "N", "Al", "Al", "Al", "Al", "Al", "Al", "Al", "N", "N", "N", "N", "N", "N", "N", "Al", "Al", "Al", "Al", "Al", "Al", "Al", "N", "N", "N", "N", "N", "N", "N", "Si", "Si", "Si", "Si", "Ti", "Si", "Ti", "Ti", "Ti", "Ti", "Si", "Si", "Si", "Si", "Si", "Si", "Ti", "Ti", "Ti", "Si", "Si", "Si", "Si", "Si", "Si", "Ti", "Ti", "Ti", "Si", "Si", "Si", "Si", "Si", "Si", "Ti", "Ti", "Ti", "Si", "Si", "Si", "Si", "Si", "Si"], "cartesian_positions_angstrom": [[3.685, 5.354, -14.995], [1.059, 6.249, -14.983], [1.675, 3.574, -14.953], [-3.624, 5.38, -14.956], [-1.009, 4.454, -14.969], [-0.471, 1.736, -14.934], [-1.523, 7.213, -14.908], [-2.984, 2.596, -14.85], [-5.591, 3.58, -14.886], [0.043, 5.372, -12.922], [0.581, 2.821, -12.827], [-2.514, 6.185, -12.841], [-4.318, 1.805, -12.819], [-6.842, 2.785, -12.782], [2.743, 4.5, -12.776], [-2.104, 3.607, -12.705], [-1.595, 1.002, -12.658], [-4.681, 4.517, -12.498], [0.0, 5.362, -10.328], [3.099, 5.347, -10.316], [-1.571, 2.725, -10.289], [-7.741, 2.707, -10.299], [-3.162, 5.34, -10.255], [-4.656, 2.771, -10.244], [1.612, 2.625, -10.249], [-1.558, 0.904, -9.738], [-1.562, 6.269, -9.737], [1.544, 6.289, -9.734], [0.024, 3.574, -9.709], [3.099, 3.588, -9.603], [-3.093, 3.589, -9.581], [-6.225, 3.56, -9.573], [-1.557, 0.897, -7.794], [1.549, 6.284, -7.8], [-1.561, 6.271, -7.796], [0.011, 3.579, -7.784], [3.103, 3.587, -7.734], [-3.102, 3.585, -7.719], [-6.218, 3.577, -7.714], [-0.002, 5.379, -7.203], [3.1, 5.395, -7.186], [-1.537, 2.68, -7.176], [6.19, 5.366, -7.177], [-3.1, 5.385, -7.156], [1.549, 2.69, -7.15], [-4.658, 2.678, -7.151], [-4.66, 2.682, -5.262], [-3.102, 5.382, -5.264], [-1.546, 2.685, -5.274], [-0.001, 5.379, -5.287], [-0.01, -0.007, -5.274], [1.55, 2.692, -5.261], [3.103, 5.386, -5.279], [-6.217, 3.583, -4.682], [3.107, 3.591, -4.681], [-3.103, 3.584, -4.682], [-1.548, 6.274, -4.678], [-1.556, 0.895, -4.678], [-0.002, 3.59, -4.679], [1.55, 6.27, -4.679], [-6.212, 3.586, -2.781], [3.106, 3.586, -2.781], [-3.106, 3.586, -2.781], [-1.553, 6.276, -2.781], [-1.553, 0.897, -2.781], [0.0, 3.586, -2.781], [1.553, 6.276, -2.781], [-4.659, 2.69, -2.193], [-3.106, 5.38, -2.193], [-1.553, 2.69, -2.193], [0.0, 5.38, -2.193], [0.0, 0.0, -2.193], [1.553, 2.69, -2.193], [3.106, 5.38, -2.193], [-4.659, 2.69, -0.294], [-3.106, 5.38, -0.294], [-1.553, 2.69, -0.294], [0.0, 5.38, -0.294], [0.0, 0.0, -0.294], [1.553, 2.69, -0.294], [3.106, 5.38, -0.294], [-6.212, 3.586, 0.294], [3.106, 3.586, 0.294], [-3.106, 3.586, 0.294], [-1.553, 6.276, 0.294], [-1.553, 0.897, 0.294], [0.0, 3.586, 0.294], [1.553, 6.276, 0.294], [-6.212, 3.586, 2.193], [3.106, 3.586, 2.193], [-3.106, 3.586, 2.193], [-1.553, 6.276, 2.193], [-1.553, 0.897, 2.193], [0.0, 3.586, 2.193], [1.553, 6.276, 2.193], [-4.659, 2.69, 2.781], [-3.106, 5.38, 2.781], [-1.553, 2.69, 2.781], [0.0, 5.38, 2.781], [0.0, 0.0, 2.781], [1.553, 2.69, 2.781], [3.106, 5.38, 2.781], [-4.661, 2.684, 4.676], [-3.107, 5.38, 4.683], [-1.557, 2.689, 4.68], [-0.001, 5.378, 4.684], [-0.004, -0.004, 4.68], [1.549, 2.69, 4.687], [3.104, 5.379, 4.671], [-6.212, 3.579, 5.265], [3.105, 3.595, 5.272], [-3.113, 3.583, 5.268], [-1.553, 6.275, 5.273], [-1.562, 0.893, 5.271], [-0.008, 3.586, 5.276], [1.559, 6.271, 5.279], [-6.216, 3.574, 7.159], [-3.12, 3.577, 7.164], [-1.55, 6.275, 7.177], [3.107, 3.596, 7.171], [-0.009, 3.59, 7.183], [-1.572, 0.893, 7.166], [1.56, 6.265, 7.181], [1.558, 2.68, 7.713], [-3.112, 5.371, 7.736], [-0.021, 0.01, 7.748], [0.009, 5.39, 7.766], [-1.572, 2.677, 7.757], [-4.666, 2.673, 7.776], [3.108, 5.38, 7.841], [1.532, 2.678, 9.588], [-3.098, 5.385, 9.626], [-1.57, 8.049, 9.638], [-0.008, 5.382, 9.691], [-1.545, 2.688, 9.652], [-4.665, 2.657, 9.676], [3.106, 5.377, 9.782], [0.008, 3.576, 10.121], [-6.225, 3.56, 10.177], [-1.575, 6.291, 10.17], [3.087, 3.544, 10.226], [-3.119, 3.569, 10.211], [1.56, 6.285, 10.371], [-1.535, 0.908, 10.369], [3.005, 3.05, 12.015], [-3.027, 4.016, 11.988], [-6.358, 3.859, 11.995], [-1.024, 1.332, 12.113], [0.176, 3.606, 12.204], [1.076, 6.023, 12.198], [-1.511, 6.041, 12.226], [-2.039, 3.198, 14.128], [-6.69, 2.35, 14.134], [2.426, 4.213, 14.193], [4.481, 5.836, 14.181], [-4.118, 1.524, 14.189], [-4.66, 4.034, 14.175], [-0.161, 5.085, 14.28], [-2.739, 5.966, 14.336], [0.551, 2.355, 14.352], [1.005, 5.926, 16.384], [-0.584, 1.397, 16.363], [-3.686, 5.007, 16.422], [-1.617, 6.814, 16.377], [-3.193, 2.371, 16.369], [1.502, 3.234, 16.404], [3.594, 4.974, 16.407], [-5.678, 3.226, 16.352], [-1.096, 4.115, 16.356], [3.314, 6.364, 18.52], [1.764, 1.872, 18.522], [-1.341, 5.455, 18.508], [0.683, 7.27, 18.509], [-0.858, 2.78, 18.514], [3.793, 3.674, 18.532], [5.946, 5.448, 18.517], [-3.359, 3.651, 18.532], [1.268, 4.569, 18.538], [-4.451, 2.772, 20.65], [0.22, 3.646, 20.692], [4.862, 4.57, 20.655], [0.685, 0.992, 20.656], [-2.417, 4.575, 20.671], [2.253, 5.482, 20.662], [-1.825, 1.884, 20.672], [2.846, 2.733, 20.677], [-0.264, 6.333, 20.644]]}}, {"contact_face": "(010)", "contact_strains_percent": [-0.7, -3.5], "area_angstrom2": 58.5, "formula": "Al63N63Si32Ti22", "electron_barrier_eV": 1.97, "hole_barrier_eV": 3.64, "interface_energy_J_per_m2": 2.34, "rough_electron_barrier_at_the_opposite_face_eV": 2.35, "k_mesh": [4, 4, 1], "largest_force_eV_per_angstrom": 0.085, "relaxation_settled": true, "thickest_mixed_layer_angstrom": 0.0, "contact_atoms": 54, "contact_atoms_over_3.6_angstrom_from_the_semiconductors": 37, "structure_from_the_learned_potential": {"lattice_angstrom": [[6.212, 5.38, 0.0], [-7.765, 2.69, 0.0], [3.896, 0.912, 35.752]], "species": ["Ti", "Ti", "Ti", "Si", "Si", "Si", "Si", "Ti", "Ti", "Ti", "Si", "Si", "Si", "Si", "Ti", "Ti", "Al", "Al", "Al", "Al", "Al", "Al", "Al", "N", "N", "N", "N", "N", "N", "N", "Al", "Al", "Al", "Al", "Al", "Al", "Al", "N", "N", "N", "N", "N", "N", "N", "Al", "Al", "Al", "Al", "Al", "Al", "Al", "N", "N", "N", "N", "N", "N", "N", "Al", "Al", "Al", "Al", "Al", "Al", "Al", "N", "N", "N", "N", "N", "N", "N", "Al", "Al", "Al", "Al", "Al", "Al", "Al", "N", "N", "N", "N", "N", "N", "N", "Al", "Al", "Al", "Al", "Al", "Al", "Al", "N", "N", "N", "N", "N", "N", "N", "Al", "Al", "Al", "Al", "Al", "Al", "Al", "N", "N", "N", "N", "N", "N", "N", "Al", "Al", "Al", "Al", "Al", "Al", "Al", "N", "N", "N", "N", "N", "N", "N", "Al", "Al", "Al", "Al", "Al", "Al", "Al", "N", "N", "N", "N", "N", "N", "N", "Ti", "Ti", "Si", "Ti", "Ti", "Ti", "Si", "Si", "Si", "Si", "Si", "Ti", "Ti", "Ti", "Si", "Si", "Si", "Si", "Si", "Si", "Ti", "Ti", "Ti", "Si", "Si", "Si", "Si", "Si", "Si", "Ti", "Ti", "Ti", "Si", "Si", "Si", "Si", "Si", "Si"], "cartesian_positions_angstrom": [[-0.022, 1.759, -15.152], [-3.08, 5.316, -15.146], [1.558, 6.226, -15.097], [-3.936, 3.105, -14.534], [0.854, 3.976, -14.54], [5.414, 4.883, -14.486], [-1.546, 3.545, -14.145], [2.326, 2.22, -13.199], [-0.768, 5.849, -13.116], [-2.313, 1.22, -13.018], [0.397, 0.6, -12.761], [-5.074, 2.219, -12.721], [4.305, 3.732, -12.708], [1.906, 4.927, -12.657], [-0.057, 3.204, -12.245], [-3.026, 3.855, -12.225], [0.017, 5.379, -10.333], [1.665, 2.625, -10.284], [3.07, 5.375, -10.26], [0.008, 0.037, -10.252], [-1.616, 2.593, -10.203], [-4.707, 2.662, -10.19], [-3.091, 5.538, -10.15], [0.016, 3.522, -9.814], [-3.13, 3.654, -9.779], [-1.495, 6.321, -9.65], [1.543, 6.265, -9.627], [-1.579, 0.834, -9.627], [-6.211, 3.574, -9.606], [3.089, 3.621, -9.599], [0.01, 3.574, -7.803], [-3.115, 3.606, -7.759], [-1.526, 6.289, -7.729], [1.553, 6.266, -7.721], [-1.561, 0.872, -7.714], [-6.217, 3.586, -7.712], [3.092, 3.603, -7.7], [-1.557, 2.697, -7.236], [-3.098, 5.386, -7.197], [0.002, 5.352, -7.188], [-4.646, 2.694, -7.184], [1.54, 2.693, -7.174], [0.001, -0.001, -7.149], [3.101, 5.385, -7.138], [-4.653, 2.691, -5.26], [-3.102, 5.379, -5.264], [-1.55, 2.695, -5.281], [0.0, 5.369, -5.265], [0.001, -0.0, -5.245], [1.547, 2.692, -5.258], [3.104, 5.383, -5.241], [-6.207, 3.587, -4.691], [3.107, 3.582, -4.693], [-3.1, 3.586, -4.699], [-1.551, 6.272, -4.693], [-1.553, 0.906, -4.692], [-0.005, 3.582, -4.69], [1.545, 6.277, -4.69], [-6.212, 3.586, -2.781], [3.106, 3.586, -2.781], [-3.106, 3.586, -2.781], [-1.553, 6.276, -2.781], [-1.553, 0.897, -2.781], [0.0, 3.586, -2.781], [1.553, 6.276, -2.781], [-4.659, 2.69, -2.193], [-3.106, 5.38, -2.193], [-1.553, 2.69, -2.193], [0.0, 5.38, -2.193], [0.0, 0.0, -2.193], [1.553, 2.69, -2.193], [3.106, 5.38, -2.193], [-4.659, 2.69, -0.294], [-3.106, 5.38, -0.294], [-1.553, 2.69, -0.294], [0.0, 5.38, -0.294], [0.0, 0.0, -0.294], [1.553, 2.69, -0.294], [3.106, 5.38, -0.294], [-6.212, 3.586, 0.294], [3.106, 3.586, 0.294], [-3.106, 3.586, 0.294], [-1.553, 6.276, 0.294], [-1.553, 0.897, 0.294], [0.0, 3.586, 0.294], [1.553, 6.276, 0.294], [-6.212, 3.586, 2.193], [3.106, 3.586, 2.193], [-3.106, 3.586, 2.193], [-1.553, 6.276, 2.193], [-1.553, 0.897, 2.193], [0.0, 3.586, 2.193], [1.553, 6.276, 2.193], [-4.659, 2.69, 2.781], [-3.106, 5.38, 2.781], [-1.553, 2.69, 2.781], [0.0, 5.38, 2.781], [0.0, 0.0, 2.781], [1.553, 2.69, 2.781], [3.106, 5.38, 2.781], [-4.665, 2.692, 4.667], [-3.106, 5.387, 4.672], [-1.552, 2.684, 4.673], [0.007, 5.383, 4.671], [0.001, 0.0, 4.664], [1.554, 2.688, 4.666], [3.108, 5.376, 4.663], [-6.221, 3.588, 5.302], [3.097, 3.59, 5.296], [-3.113, 3.587, 5.26], [-1.547, 6.284, 5.285], [-1.553, 0.88, 5.291], [0.006, 3.585, 5.274], [1.567, 6.279, 5.286], [-3.118, 3.588, 7.125], [0.016, 3.582, 7.148], [1.582, 6.279, 7.162], [-1.54, 6.294, 7.164], [-1.555, 0.865, 7.174], [3.087, 3.594, 7.18], [-6.24, 3.594, 7.19], [-1.56, 2.681, 7.693], [-3.103, 5.383, 7.728], [0.028, 5.387, 7.743], [-4.673, 2.7, 7.78], [1.548, 2.689, 7.843], [3.11, 5.374, 7.867], [6.202, 5.376, 7.877], [-1.534, 2.658, 9.518], [-3.11, 5.391, 9.559], [0.084, 5.395, 9.582], [-4.706, 2.734, 9.627], [1.53, 2.731, 9.754], [3.135, 5.332, 9.792], [-1.609, 8.017, 9.8], [-3.074, 3.596, 10.224], [-0.082, 3.603, 10.24], [-1.506, 6.17, 10.28], [3.155, 3.516, 10.363], [1.588, 6.323, 10.368], [-6.268, 3.602, 10.38], [-1.586, 0.986, 10.4], [-1.475, 4.504, 11.604], [-3.209, 2.156, 11.792], [-5.618, 3.484, 12.152], [-4.012, 5.438, 12.292], [-0.654, 1.77, 12.313], [0.746, 6.248, 12.356], [4.686, 4.912, 13.241], [0.063, 4.008, 13.374], [2.349, 4.504, 13.636], [-2.449, 3.527, 13.711], [-6.99, 2.603, 13.775], [1.554, 2.227, 14.403], [-1.56, 5.761, 14.446], [-3.057, 1.281, 14.518], [-3.9, 5.322, 15.125], [0.794, 6.246, 15.128], [-0.748, 1.766, 15.163], [-4.658, 3.093, 15.706], [4.687, 4.879, 15.732], [0.015, 4.0, 15.807], [-6.965, 2.657, 16.494], [2.351, 4.446, 16.47], [-2.332, 3.543, 16.468], [1.568, 2.201, 17.234], [-3.091, 1.312, 17.253], [-1.544, 5.788, 17.237], [-3.865, 5.326, 17.801], [-0.757, 1.755, 17.842], [0.782, 6.252, 17.808], [4.686, 4.892, 18.556], [-0.0, 4.0, 18.567], [-4.647, 3.1, 18.576], [2.345, 4.442, 19.209], [-2.324, 3.547, 19.334], [-6.976, 2.654, 19.348], [1.552, 2.179, 19.96], [-3.072, 1.327, 19.934], [-1.537, 5.786, 19.894]]}, "structure_relaxed_in_r2scan": {"lattice_angstrom": [[6.212, 5.38, 0.0], [-7.765, 2.69, 0.0], [3.883, 1.004, 35.753]], "species": ["Ti", "Ti", "Ti", "Si", "Si", "Si", "Si", "Ti", "Ti", "Ti", "Si", "Si", "Si", "Si", "Ti", "Ti", "Al", "Al", "Al", "Al", "Al", "Al", "Al", "N", "N", "N", "N", "N", "N", "N", "Al", "Al", "Al", "Al", "Al", "Al", "Al", "N", "N", "N", "N", "N", "N", "N", "Al", "Al", "Al", "Al", "Al", "Al", "Al", "N", "N", "N", "N", "N", "N", "N", "Al", "Al", "Al", "Al", "Al", "Al", "Al", "N", "N", "N", "N", "N", "N", "N", "Al", "Al", "Al", "Al", "Al", "Al", "Al", "N", "N", "N", "N", "N", "N", "N", "Al", "Al", "Al", "Al", "Al", "Al", "Al", "N", "N", "N", "N", "N", "N", "N", "Al", "Al", "Al", "Al", "Al", "Al", "Al", "N", "N", "N", "N", "N", "N", "N", "Al", "Al", "Al", "Al", "Al", "Al", "Al", "N", "N", "N", "N", "N", "N", "N", "Al", "Al", "Al", "Al", "Al", "Al", "Al", "N", "N", "N", "N", "N", "N", "N", "Ti", "Ti", "Si", "Ti", "Ti", "Ti", "Si", "Si", "Si", "Si", "Si", "Ti", "Ti", "Ti", "Si", "Si", "Si", "Si", "Si", "Si", "Ti", "Ti", "Ti", "Si", "Si", "Si", "Si", "Si", "Si", "Ti", "Ti", "Ti", "Si", "Si", "Si", "Si", "Si", "Si"], "cartesian_positions_angstrom": [[-0.004, 1.745, -15.122], [-3.07, 5.295, -15.126], [1.575, 6.212, -15.068], [-3.905, 3.081, -14.519], [0.82, 3.985, -14.515], [5.432, 4.872, -14.476], [-1.539, 3.521, -14.113], [2.332, 2.218, -13.192], [-0.777, 5.822, -13.126], [-2.276, 1.217, -13.007], [0.428, 0.614, -12.744], [-5.074, 2.196, -12.742], [4.282, 3.716, -12.723], [1.977, 4.89, -12.664], [-0.044, 3.243, -12.211], [-3.04, 3.859, -12.212], [-0.013, 5.376, -10.369], [1.722, 2.606, -10.338], [3.051, 5.393, -10.271], [0.002, 0.046, -10.251], [-1.626, 2.584, -10.238], [-4.702, 2.653, -10.259], [-3.089, 5.547, -10.22], [0.026, 3.5, -9.817], [-3.13, 3.654, -9.764], [-1.51, 6.33, -9.633], [1.522, 6.264, -9.623], [-1.586, 0.838, -9.606], [-6.201, 3.562, -9.607], [3.106, 3.635, -9.594], [0.017, 3.569, -7.849], [-3.114, 3.608, -7.799], [-1.534, 6.288, -7.75], [1.546, 6.27, -7.749], [-1.564, 0.874, -7.725], [-6.21, 3.583, -7.738], [3.097, 3.604, -7.727], [-1.553, 2.702, -7.224], [-3.101, 5.384, -7.178], [-0.001, 5.349, -7.183], [-4.643, 2.695, -7.17], [1.543, 2.691, -7.17], [0.002, 0.002, -7.138], [3.094, 5.386, -7.129], [-4.652, 2.691, -5.271], [-3.104, 5.378, -5.274], [-1.551, 2.698, -5.297], [-0.001, 5.367, -5.28], [0.002, -0.0, -5.254], [1.546, 2.692, -5.272], [3.102, 5.383, -5.251], [-6.206, 3.588, -4.678], [3.106, 3.583, -4.679], [-3.1, 3.586, -4.683], [-1.551, 6.272, -4.68], [-1.552, 0.907, -4.681], [-0.004, 3.582, -4.678], [1.544, 6.277, -4.677], [-6.212, 3.586, -2.781], [3.106, 3.586, -2.781], [-3.106, 3.586, -2.781], [-1.553, 6.276, -2.781], [-1.553, 0.897, -2.781], [0.0, 3.586, -2.781], [1.553, 6.276, -2.781], [-4.659, 2.69, -2.193], [-3.106, 5.38, -2.193], [-1.553, 2.69, -2.193], [0.0, 5.38, -2.193], [0.0, 0.0, -2.193], [1.553, 2.69, -2.193], [3.106, 5.38, -2.193], [-4.659, 2.69, -0.294], [-3.106, 5.38, -0.294], [-1.553, 2.69, -0.294], [0.0, 5.38, -0.294], [0.0, 0.0, -0.294], [1.553, 2.69, -0.294], [3.106, 5.38, -0.294], [-6.212, 3.586, 0.294], [3.106, 3.586, 0.294], [-3.106, 3.586, 0.294], [-1.553, 6.276, 0.294], [-1.553, 0.897, 0.294], [0.0, 3.586, 0.294], [1.553, 6.276, 0.294], [-6.212, 3.586, 2.193], [3.106, 3.586, 2.193], [-3.106, 3.586, 2.193], [-1.553, 6.276, 2.193], [-1.553, 0.897, 2.193], [0.0, 3.586, 2.193], [1.553, 6.276, 2.193], [-4.659, 2.69, 2.781], [-3.106, 5.38, 2.781], [-1.553, 2.69, 2.781], [0.0, 5.38, 2.781], [0.0, 0.0, 2.781], [1.553, 2.69, 2.781], [3.106, 5.38, 2.781], [-4.665, 2.692, 4.677], [-3.106, 5.387, 4.687], [-1.553, 2.683, 4.687], [0.006, 5.38, 4.684], [0.0, -0.003, 4.676], [1.553, 2.688, 4.676], [3.107, 5.376, 4.672], [-6.22, 3.588, 5.286], [3.096, 3.591, 5.278], [-3.114, 3.587, 5.251], [-1.544, 6.282, 5.277], [-1.553, 0.879, 5.274], [0.006, 3.584, 5.263], [1.566, 6.28, 5.272], [-3.121, 3.584, 7.137], [0.018, 3.577, 7.159], [1.581, 6.276, 7.167], [-1.536, 6.29, 7.182], [-1.553, 0.866, 7.175], [3.086, 3.592, 7.18], [-6.238, 3.595, 7.19], [-1.56, 2.678, 7.662], [-3.11, 5.382, 7.692], [0.033, 5.378, 7.72], [-4.68, 2.693, 7.753], [1.554, 2.687, 7.815], [3.112, 5.373, 7.83], [6.205, 5.382, 7.834], [-1.544, 2.675, 9.513], [-3.114, 5.39, 9.548], [0.066, 5.38, 9.594], [-4.706, 2.722, 9.629], [1.524, 2.727, 9.762], [3.131, 5.343, 9.78], [-1.597, 8.02, 9.785], [-3.078, 3.587, 10.134], [-0.084, 3.587, 10.199], [-1.52, 6.186, 10.184], [3.152, 3.529, 10.321], [1.578, 6.309, 10.327], [-6.258, 3.6, 10.357], [-1.575, 0.99, 10.345], [-1.559, 4.551, 11.626], [-3.208, 2.177, 11.805], [-5.562, 3.519, 12.161], [-4.072, 5.547, 12.265], [-0.665, 1.867, 12.231], [0.775, 6.312, 12.349], [4.69, 4.992, 13.189], [0.048, 4.076, 13.342], [2.331, 4.59, 13.67], [-2.51, 3.623, 13.711], [-7.005, 2.68, 13.775], [1.555, 2.301, 14.379], [-1.558, 5.832, 14.42], [-3.074, 1.365, 14.486], [-3.896, 5.389, 15.141], [0.782, 6.325, 15.144], [-0.748, 1.839, 15.146], [-4.667, 3.172, 15.751], [4.683, 4.952, 15.72], [0.008, 4.083, 15.801], [-6.98, 2.735, 16.494], [2.344, 4.528, 16.465], [-2.331, 3.615, 16.458], [1.567, 2.286, 17.18], [-3.089, 1.376, 17.208], [-1.547, 5.863, 17.198], [-3.872, 5.416, 17.838], [-0.757, 1.827, 17.856], [0.778, 6.319, 17.842], [4.678, 4.974, 18.578], [0.007, 4.064, 18.589], [-4.651, 3.181, 18.597], [2.341, 4.528, 19.215], [-2.321, 3.63, 19.286], [-6.977, 2.729, 19.326], [1.557, 2.259, 19.964], [-3.076, 1.415, 19.934], [-1.536, 5.87, 19.883]]}}, {"contact_face": "(001)", "contact_strains_percent": [-2.0, -2.5], "area_angstrom2": 75.2, "formula": "Al81N81Si61Ti32", "electron_barrier_eV": 2.2, "hole_barrier_eV": 3.41, "interface_energy_J_per_m2": 2.58, "rough_electron_barrier_at_the_opposite_face_eV": 2.4, "k_mesh": [4, 4, 1], "largest_force_eV_per_angstrom": 0.054, "relaxation_settled": true, "thickest_mixed_layer_angstrom": 0.0, "contact_atoms": 93, "contact_atoms_over_3.6_angstrom_from_the_semiconductors": 72, "structure_from_the_learned_potential": {"lattice_angstrom": [[9.318, 0.0, 0.0], [4.659, 8.069, 0.0], [-4.026, -1.553, 40.067]], "species": ["Ti", "Si", "Si", "Si", "Si", "Ti", "Si", "Ti", "Si", "Si", "Si", "Ti", "Si", "Si", "Si", "Si", "Ti", "Ti", "Ti", "Ti", "Si", "Si", "Si", "Si", "Al", "Al", "Al", "Al", "Al", "Al", "Al", "Al", "Al", "N", "N", "N", "N", "N", "N", "N", "N", "N", "Al", "Al", "Al", "Al", "Al", "Al", "Al", "Al", "Al", "N", "N", "N", "N", "N", "N", "N", "N", "N", "Al", "Al", "Al", "Al", "Al", "Al", "Al", "Al", "Al", "N", "N", "N", "N", "N", "N", "N", "N", "N", "Al", "Al", "Al", "Al", "Al", "Al", "Al", "Al", "Al", "N", "N", "N", "N", "N", "N", "N", "N", "N", "Al", "Al", "Al", "Al", "Al", "Al", "Al", "Al", "Al", "N", "N", "N", "N", "N", "N", "N", "N", "N", "Al", "Al", "Al", "Al", "Al", "Al", "Al", "Al", "Al", "N", "N", "N", "N", "N", "N", "N", "N", "N", "Al", "Al", "Al", "Al", "Al", "Al", "Al", "Al", "Al", "N", "N", "N", "N", "N", "N", "N", "N", "N", "Al", "Al", "Al", "Al", "Al", "Al", "Al", "Al", "Al", "N", "N", "N", "N", "N", "N", "N", "N", "N", "Al", "Al", "Al", "Al", "Al", "Al", "Al", "Al", "Al", "N", "N", "N", "N", "N", "N", "N", "N", "N", "Si", "Si", "Si", "Si", "Si", "Ti", "Ti", "Ti", "Ti", "Ti", "Ti", "Si", "Ti", "Si", "Si", "Ti", "Si", "Si", "Si", "Si", "Si", "Ti", "Ti", "Ti", "Ti", "Si", "Si", "Si", "Si", "Si", "Si", "Si", "Si", "Ti", "Ti", "Ti", "Ti", "Si", "Si", "Si", "Si", "Si", "Si", "Si", "Si", "Ti", "Ti", "Ti", "Ti", "Si", "Si", "Si", "Si", "Si", "Si", "Si", "Si", "Ti", "Ti", "Ti", "Ti", "Si", "Si", "Si", "Si", "Si", "Si", "Si", "Si"], "cartesian_positions_angstrom": [[8.911, 5.164, -14.989], [11.252, 6.46, -14.93], [6.559, 3.836, -14.933], [6.595, 6.467, -14.924], [8.925, 2.442, -14.92], [4.239, 5.144, -14.93], [13.569, 7.897, -14.896], [6.568, 1.114, -14.915], [11.231, 3.869, -14.894], [4.24, 2.415, -14.876], [8.903, 7.899, -14.883], [1.932, 1.136, -14.822], [7.739, 4.478, -12.885], [7.767, 1.858, -12.842], [5.452, 5.83, -12.84], [10.043, 5.823, -12.843], [12.383, 7.17, -12.784], [5.466, 3.166, -12.764], [7.739, 7.114, -12.75], [10.025, 3.172, -12.744], [0.674, 0.376, -12.709], [3.08, 4.519, -12.712], [5.431, 0.406, -12.698], [3.051, 1.795, -12.44], [9.342, 5.392, -10.377], [7.762, 2.656, -10.352], [6.179, 5.396, -10.353], [6.198, 0.016, -10.23], [3.116, 5.357, -10.229], [4.566, 2.634, -10.184], [3.103, 0.112, -10.185], [1.654, 2.628, -10.182], [0.022, 0.012, -10.175], [6.188, 3.574, -9.822], [7.76, 6.305, -9.821], [9.344, 3.565, -9.822], [10.876, 6.276, -9.69], [7.769, 0.895, -9.664], [4.66, 6.28, -9.66], [4.672, 0.887, -9.558], [3.108, 3.602, -9.557], [1.54, 0.887, -9.539], [7.765, 6.284, -7.8], [9.325, 3.583, -7.801], [6.206, 3.584, -7.793], [10.874, 6.277, -7.757], [7.763, 0.894, -7.735], [4.656, 6.276, -7.733], [4.668, 0.89, -7.675], [3.106, 3.597, -7.675], [1.547, 0.893, -7.66], [9.308, 5.373, -7.231], [7.766, 2.704, -7.226], [6.225, 5.373, -7.223], [4.676, 2.698, -7.161], [7.767, 8.049, -7.158], [10.882, 8.059, -7.159], [10.855, 2.701, -7.159], [12.421, 5.394, -7.157], [13.964, 8.062, -7.153], [-0.006, -0.004, -5.248], [10.862, 2.697, -5.249], [12.423, 5.386, -5.252], [7.767, 8.057, -5.248], [4.669, 2.695, -5.25], [6.219, 5.376, -5.28], [10.877, 8.064, -5.252], [7.766, 2.697, -5.281], [9.314, 5.377, -5.285], [7.764, 0.905, -4.69], [9.311, 3.591, -4.693], [10.863, 6.271, -4.689], [1.553, 0.896, -4.691], [3.106, 3.586, -4.69], [4.666, 6.271, -4.69], [4.66, 0.896, -4.69], [6.219, 3.59, -4.693], [7.766, 6.267, -4.693], [7.765, 0.897, -2.781], [9.318, 3.586, -2.781], [10.871, 6.276, -2.781], [1.553, 0.897, -2.781], [3.106, 3.586, -2.781], [4.659, 6.276, -2.781], [4.659, 0.897, -2.781], [6.212, 3.586, -2.781], [7.765, 6.276, -2.781], [0.0, 0.0, -2.193], [10.871, 2.69, -2.193], [12.424, 5.38, -2.193], [7.765, 8.069, -2.193], [4.659, 2.69, -2.193], [6.212, 5.38, -2.193], [10.871, 8.069, -2.193], [7.765, 2.69, -2.193], [9.318, 5.38, -2.193], [0.0, 0.0, -0.294], [10.871, 2.69, -0.294], [12.424, 5.38, -0.294], [7.765, 8.069, -0.294], [4.659, 2.69, -0.294], [6.212, 5.38, -0.294], [10.871, 8.069, -0.294], [7.765, 2.69, -0.294], [9.318, 5.38, -0.294], [7.765, 0.897, 0.294], [9.318, 3.586, 0.294], [10.871, 6.276, 0.294], [1.553, 0.897, 0.294], [3.106, 3.586, 0.294], [4.659, 6.276, 0.294], [4.659, 0.897, 0.294], [6.212, 3.586, 0.294], [7.765, 6.276, 0.294], [7.765, 0.897, 2.193], [9.318, 3.586, 2.193], [10.871, 6.276, 2.193], [1.553, 0.897, 2.193], [3.106, 3.586, 2.193], [4.659, 6.276, 2.193], [4.659, 0.897, 2.193], [6.212, 3.586, 2.193], [7.765, 6.276, 2.193], [0.0, 0.0, 2.781], [10.871, 2.69, 2.781], [12.424, 5.38, 2.781], [7.765, 8.069, 2.781], [4.659, 2.69, 2.781], [6.212, 5.38, 2.781], [10.871, 8.069, 2.781], [7.765, 2.69, 2.781], [9.318, 5.38, 2.781], [0.003, -0.003, 4.667], [10.874, 2.688, 4.67], [12.43, 5.379, 4.671], [7.764, 8.068, 4.668], [4.66, 2.692, 4.67], [6.212, 5.381, 4.672], [10.87, 8.07, 4.671], [7.763, 2.691, 4.67], [9.315, 5.379, 4.67], [7.771, 0.895, 5.274], [9.319, 3.583, 5.275], [10.872, 6.271, 5.268], [1.553, 0.893, 5.285], [3.109, 3.586, 5.287], [4.664, 6.278, 5.297], [4.651, 0.899, 5.284], [6.209, 3.59, 5.293], [7.76, 6.277, 5.295], [10.874, 6.266, 7.139], [7.776, 0.895, 7.149], [9.318, 3.579, 7.15], [4.642, 0.907, 7.164], [1.553, 0.889, 7.163], [3.117, 3.586, 7.17], [6.206, 3.597, 7.18], [7.751, 6.276, 7.182], [4.672, 6.279, 7.185], [6.207, -0.001, 7.716], [9.316, 5.374, 7.759], [7.762, 2.686, 7.767], [1.559, 2.679, 7.775], [3.113, 5.383, 7.784], [4.662, 2.693, 7.817], [0.009, 0.005, 7.823], [3.094, 0.002, 7.822], [6.21, 5.381, 7.85], [6.197, 0.003, 9.549], [9.302, 5.363, 9.613], [7.75, 2.686, 9.626], [1.576, 2.682, 9.634], [3.14, 5.388, 9.654], [4.673, 2.718, 9.709], [4.668, 8.06, 9.71], [7.748, 8.052, 9.708], [6.21, 5.385, 9.763], [10.86, 6.275, 10.169], [7.737, 0.888, 10.21], [4.658, 0.892, 10.231], [9.322, 3.555, 10.202], [3.1, 3.6, 10.287], [7.794, 6.269, 10.329], [6.235, 3.573, 10.349], [4.647, 6.291, 10.376], [1.551, 0.91, 10.398], [10.919, 6.576, 11.956], [7.394, 0.704, 11.992], [4.908, 0.669, 12.02], [9.352, 3.554, 12.059], [1.588, 1.389, 12.208], [2.646, 3.716, 12.251], [8.197, 6.039, 12.324], [6.742, 3.534, 12.349], [4.305, 6.409, 12.436], [3.678, 1.569, 14.144], [8.374, 1.574, 14.205], [1.304, 0.079, 14.184], [10.69, 5.609, 14.313], [3.834, 4.37, 14.324], [8.325, 4.292, 14.374], [6.088, 5.587, 14.443], [10.729, 2.952, 14.43], [6.015, 0.249, 14.519], [6.006, 2.857, 14.578], [8.388, 6.974, 14.581], [12.989, 6.985, 14.693], [4.861, 3.634, 16.605], [7.166, 7.67, 16.575], [9.539, 3.606, 16.533], [11.837, 7.666, 16.676], [4.827, 0.902, 16.55], [7.229, 4.912, 16.569], [9.503, 0.891, 16.49], [11.865, 4.918, 16.506], [9.562, 6.33, 16.592], [7.246, 2.283, 16.557], [4.912, 6.336, 16.644], [2.578, 2.301, 16.485], [8.366, 5.624, 18.726], [6.044, 1.59, 18.707], [3.7, 5.619, 18.722], [1.388, 1.595, 18.68], [3.708, 0.284, 18.724], [6.052, 4.324, 18.721], [8.401, 0.302, 18.74], [10.698, 4.324, 18.689], [3.706, 2.874, 18.716], [6.054, 6.93, 18.749], [8.388, 2.894, 18.713], [10.686, 6.916, 18.766], [2.546, 3.61, 20.848], [4.877, 7.644, 20.882], [7.214, 3.609, 20.852], [9.534, 7.648, 20.882], [2.537, 0.876, 20.861], [4.881, 4.908, 20.858], [7.208, 0.876, 20.865], [9.544, 4.904, 20.859], [7.212, 6.349, 20.88], [4.879, 2.312, 20.856], [11.873, 6.352, 20.884], [9.542, 2.308, 20.853], [6.035, 5.625, 23.009], [3.724, 1.586, 22.999], [10.697, 5.624, 23.01], [8.382, 1.589, 23.01], [1.378, 0.299, 23.026], [3.706, 4.326, 22.975], [6.072, 0.278, 23.029], [8.378, 4.325, 22.99], [10.702, 2.89, 22.99], [13.018, 6.924, 23.043], [6.062, 2.873, 22.983], [8.373, 6.921, 23.02]]}, "structure_relaxed_in_r2scan": {"lattice_angstrom": [[9.318, 0.0, 0.0], [4.659, 8.069, 0.0], [-4.089, -1.567, 40.129]], "species": ["Ti", "Si", "Si", "Si", "Si", "Ti", "Si", "Ti", "Si", "Si", "Si", "Ti", "Si", "Si", "Si", "Si", "Ti", "Ti", "Ti", "Ti", "Si", "Si", "Si", "Si", "Al", "Al", "Al", "Al", "Al", "Al", "Al", "Al", "Al", "N", "N", "N", "N", "N", "N", "N", "N", "N", "Al", "Al", "Al", "Al", "Al", "Al", "Al", "Al", "Al", "N", "N", "N", "N", "N", "N", "N", "N", "N", "Al", "Al", "Al", "Al", "Al", "Al", "Al", "Al", "Al", "N", "N", "N", "N", "N", "N", "N", "N", "N", "Al", "Al", "Al", "Al", "Al", "Al", "Al", "Al", "Al", "N", "N", "N", "N", "N", "N", "N", "N", "N", "Al", "Al", "Al", "Al", "Al", "Al", "Al", "Al", "Al", "N", "N", "N", "N", "N", "N", "N", "N", "N", "Al", "Al", "Al", "Al", "Al", "Al", "Al", "Al", "Al", "N", "N", "N", "N", "N", "N", "N", "N", "N", "Al", "Al", "Al", "Al", "Al", "Al", "Al", "Al", "Al", "N", "N", "N", "N", "N", "N", "N", "N", "N", "Al", "Al", "Al", "Al", "Al", "Al", "Al", "Al", "Al", "N", "N", "N", "N", "N", "N", "N", "N", "N", "Al", "Al", "Al", "Al", "Al", "Al", "Al", "Al", "Al", "N", "N", "N", "N", "N", "N", "N", "N", "N", "Si", "Si", "Si", "Si", "Si", "Ti", "Ti", "Ti", "Ti", "Ti", "Ti", "Si", "Ti", "Si", "Si", "Ti", "Si", "Si", "Si", "Si", "Si", "Ti", "Ti", "Ti", "Ti", "Si", "Si", "Si", "Si", "Si", "Si", "Si", "Si", "Ti", "Ti", "Ti", "Ti", "Si", "Si", "Si", "Si", "Si", "Si", "Si", "Si", "Ti", "Ti", "Ti", "Ti", "Si", "Si", "Si", "Si", "Si", "Si", "Si", "Si", "Ti", "Ti", "Ti", "Ti", "Si", "Si", "Si", "Si", "Si", "Si", "Si", "Si"], "cartesian_positions_angstrom": [[8.972, 5.176, -15.086], [11.282, 6.452, -14.997], [6.629, 3.855, -15.011], [6.646, 6.48, -14.995], [8.962, 2.452, -14.995], [4.303, 5.169, -14.963], [13.639, 7.912, -14.968], [6.634, 1.125, -14.951], [11.305, 3.883, -14.972], [4.292, 2.42, -14.927], [8.98, 7.925, -14.956], [1.988, 1.15, -14.836], [7.843, 4.511, -12.99], [7.792, 1.92, -12.849], [5.519, 5.811, -12.843], [10.056, 5.798, -12.872], [12.426, 7.195, -12.875], [5.508, 3.185, -12.822], [7.791, 7.158, -12.848], [10.102, 3.157, -12.858], [0.715, 0.37, -12.716], [3.132, 4.574, -12.716], [5.502, 0.417, -12.719], [3.114, 1.796, -12.422], [9.325, 5.387, -10.39], [7.747, 2.645, -10.352], [6.157, 5.397, -10.342], [6.196, 0.015, -10.261], [3.117, 5.354, -10.254], [4.579, 2.643, -10.253], [3.09, 0.099, -10.248], [1.636, 2.635, -10.241], [0.022, 0.012, -10.208], [6.199, 3.585, -9.773], [7.748, 6.289, -9.784], [9.321, 3.568, -9.787], [10.867, 6.27, -9.694], [7.768, 0.888, -9.654], [4.649, 6.287, -9.644], [4.665, 0.886, -9.579], [3.104, 3.595, -9.57], [1.537, 0.893, -9.548], [7.759, 6.28, -7.822], [9.317, 3.581, -7.824], [6.204, 3.584, -7.812], [10.867, 6.274, -7.784], [7.761, 0.892, -7.755], [4.651, 6.278, -7.748], [4.659, 0.891, -7.716], [3.102, 3.59, -7.71], [1.545, 0.895, -7.691], [9.305, 5.373, -7.218], [7.761, 2.698, -7.207], [6.216, 5.374, -7.204], [4.67, 2.695, -7.157], [7.764, 8.05, -7.153], [10.874, 8.058, -7.159], [10.852, 2.701, -7.151], [12.415, 5.389, -7.155], [13.963, 8.064, -7.143], [-0.008, -0.003, -5.256], [10.86, 2.696, -5.259], [12.418, 5.384, -5.264], [7.764, 8.058, -5.26], [4.665, 2.693, -5.262], [6.216, 5.376, -5.288], [10.871, 8.064, -5.266], [7.763, 2.696, -5.289], [9.31, 5.376, -5.296], [7.76, 0.903, -4.68], [9.309, 3.591, -4.682], [10.861, 6.271, -4.68], [1.552, 0.896, -4.679], [3.105, 3.587, -4.68], [4.662, 6.271, -4.68], [4.658, 0.896, -4.68], [6.215, 3.589, -4.682], [7.764, 6.268, -4.682], [7.765, 0.897, -2.781], [9.318, 3.586, -2.781], [10.871, 6.276, -2.781], [1.553, 0.897, -2.781], [3.106, 3.586, -2.781], [4.659, 6.276, -2.781], [4.659, 0.897, -2.781], [6.212, 3.586, -2.781], [7.765, 6.276, -2.781], [0.0, 0.0, -2.193], [10.871, 2.69, -2.193], [12.424, 5.38, -2.193], [7.765, 8.069, -2.193], [4.659, 2.69, -2.193], [6.212, 5.38, -2.193], [10.871, 8.069, -2.193], [7.765, 2.69, -2.193], [9.318, 5.38, -2.193], [0.0, 0.0, -0.294], [10.871, 2.69, -0.294], [12.424, 5.38, -0.294], [7.765, 8.069, -0.294], [4.659, 2.69, -0.294], [6.212, 5.38, -0.294], [10.871, 8.069, -0.294], [7.765, 2.69, -0.294], [9.318, 5.38, -0.294], [7.765, 0.897, 0.294], [9.318, 3.586, 0.294], [10.871, 6.276, 0.294], [1.553, 0.897, 0.294], [3.106, 3.586, 0.294], [4.659, 6.276, 0.294], [4.659, 0.897, 0.294], [6.212, 3.586, 0.294], [7.765, 6.276, 0.294], [7.765, 0.897, 2.193], [9.318, 3.586, 2.193], [10.871, 6.276, 2.193], [1.553, 0.897, 2.193], [3.106, 3.586, 2.193], [4.659, 6.276, 2.193], [4.659, 0.897, 2.193], [6.212, 3.586, 2.193], [7.765, 6.276, 2.193], [0.0, 0.0, 2.781], [10.871, 2.69, 2.781], [12.424, 5.38, 2.781], [7.765, 8.069, 2.781], [4.659, 2.69, 2.781], [6.212, 5.38, 2.781], [10.871, 8.069, 2.781], [7.765, 2.69, 2.781], [9.318, 5.38, 2.781], [0.003, -0.003, 4.677], [10.875, 2.69, 4.681], [12.429, 5.38, 4.681], [7.763, 8.067, 4.679], [4.659, 2.695, 4.68], [6.211, 5.382, 4.683], [10.868, 8.071, 4.684], [7.763, 2.693, 4.682], [9.314, 5.379, 4.682], [7.771, 0.896, 5.258], [9.321, 3.584, 5.265], [10.872, 6.272, 5.256], [1.554, 0.894, 5.27], [3.108, 3.589, 5.274], [4.664, 6.279, 5.285], [4.649, 0.902, 5.27], [6.209, 3.593, 5.279], [7.761, 6.278, 5.284], [10.875, 6.267, 7.146], [7.776, 0.898, 7.149], [9.322, 3.578, 7.161], [4.638, 0.913, 7.17], [1.557, 0.889, 7.166], [3.118, 3.591, 7.178], [6.204, 3.603, 7.187], [7.75, 6.276, 7.194], [4.674, 6.277, 7.195], [6.206, 0.004, 7.683], [9.318, 5.375, 7.733], [7.76, 2.689, 7.73], [1.566, 2.678, 7.748], [3.111, 5.387, 7.76], [4.662, 2.699, 7.787], [0.009, 0.009, 7.785], [3.095, 0.002, 7.8], [6.21, 5.383, 7.83], [6.193, 0.01, 9.534], [9.308, 5.368, 9.616], [7.744, 2.696, 9.615], [1.587, 2.687, 9.638], [3.135, 5.398, 9.668], [4.668, 2.732, 9.715], [4.662, 8.062, 9.697], [7.753, 8.043, 9.721], [6.216, 5.386, 9.798], [10.86, 6.3, 10.139], [7.734, 0.893, 10.162], [4.662, 0.901, 10.188], [9.328, 3.549, 10.145], [3.099, 3.613, 10.253], [7.808, 6.267, 10.303], [6.238, 3.571, 10.313], [4.645, 6.302, 10.33], [1.546, 0.904, 10.358], [10.927, 6.616, 11.955], [7.409, 0.718, 11.971], [4.923, 0.752, 11.998], [9.323, 3.504, 12.038], [1.551, 1.389, 12.177], [2.651, 3.694, 12.267], [8.258, 5.977, 12.326], [6.728, 3.428, 12.353], [4.304, 6.461, 12.42], [3.676, 1.556, 14.101], [8.391, 1.569, 14.16], [1.315, 0.067, 14.14], [10.696, 5.565, 14.274], [3.88, 4.34, 14.273], [8.334, 4.277, 14.349], [6.098, 5.577, 14.426], [10.711, 2.896, 14.422], [6.042, 0.197, 14.444], [5.995, 2.816, 14.575], [8.388, 6.957, 14.537], [12.962, 6.966, 14.663], [4.859, 3.631, 16.597], [7.17, 7.658, 16.555], [9.537, 3.609, 16.537], [11.831, 7.667, 16.67], [4.852, 0.896, 16.503], [7.241, 4.922, 16.558], [9.516, 0.895, 16.468], [11.882, 4.913, 16.507], [9.542, 6.327, 16.579], [7.235, 2.28, 16.558], [4.902, 6.331, 16.626], [2.566, 2.307, 16.478], [8.359, 5.618, 18.727], [6.041, 1.58, 18.7], [3.7, 5.613, 18.714], [1.384, 1.592, 18.664], [3.704, 0.278, 18.706], [6.046, 4.31, 18.715], [8.393, 0.285, 18.737], [10.695, 4.317, 18.69], [3.707, 2.877, 18.71], [6.051, 6.937, 18.739], [8.386, 2.904, 18.711], [10.684, 6.915, 18.756], [2.54, 3.608, 20.848], [4.874, 7.637, 20.883], [7.216, 3.61, 20.846], [9.532, 7.649, 20.873], [2.539, 0.88, 20.836], [4.878, 4.912, 20.848], [7.21, 0.879, 20.856], [9.541, 4.921, 20.848], [7.206, 6.34, 20.872], [4.88, 2.303, 20.837], [11.868, 6.335, 20.87], [9.541, 2.288, 20.837], [6.03, 5.623, 22.998], [3.72, 1.587, 22.978], [10.692, 5.621, 22.999], [8.383, 1.585, 23.002], [1.375, 0.296, 23.026], [3.694, 4.318, 22.964], [6.074, 0.268, 23.033], [8.377, 4.317, 22.998], [10.69, 2.896, 22.99], [13.007, 6.93, 23.051], [6.072, 2.878, 22.968], [8.37, 6.924, 23.01]]}}], "notes_on_the_results": {"notes": ["the search could add or remove atoms at the chemical potentials given, as if from a reservoir, and the interface energy includes what that gained; had the two crystals been their only source, with pure elements left over, the same cells would give 2.74 J/m², or less if those elements reacted in turn"]}, "run_times": ["structure search with the learned potential PET-MAD, 3 runs (180 to 255 atoms): 864 to 1,545 s each on 16 vCPUs (AMD EPYC).", "r²SCAN relaxation in our DFT code, 3 runs (180 to 255 atoms): 231 to 375 s each on 16 vCPUs (AMD EPYC, Intel Xeon).", "r²SCAN single point in our DFT code (187 atoms): 598 s on 16 vCPUs (AMD EPYC).", "r²SCAN single point in our DFT code, 2 runs (180 to 255 atoms): 114 to 317 s each on 16 vCPUs (AMD EPYC)."]}